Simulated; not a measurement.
{"material": "amorphous B₀.₉Si₀.₁O₁.₅₅ on GaN", "family": "amorphous insulators on GaN and silicon carbide", "design": {"channel": "GaN", "host": "B", "guest": "Si", "share": 0.1, "nitrogen": 0}, "what": "one cell of amorphous B₀.₉Si₀.₁O₁.₅₅", "formula": "B46O79Si5", "method": "Quenched from the melt with the learned potential PET-MAD, which also gave the vibrations, and relaxed with its cell in r²SCAN (our DFT code). The gap with vibrations is from one snapshot, so its difference from the gap at rest is noisy. A gap is at Γ. It passes over one filled level for every 20 anions, and up to as many empty ones that are spread over fewer than ten atoms. The optical permittivity is from r²SCAN in VASP.", "check_against_measurements": {"summary": "Barriers for holes were compared with 18 photoemission values from three groups, mostly of simple oxides on GaN. A change of insulator within one group's values was 0.63 eV off, against 1.03 eV for predicting no change, but among the metal oxides alone it was hardly better than predicting no change. Barriers for electrons failed the same check (1.6 eV off, no better than no change), and oxynitrides, the interface's own dipole and the other properties are unchecked.", "properties": {"barrier for holes": {"bar": "missed, with an error in a change of 0.63 eV, where 0.5 was allowed and predicting no change gives 1.03", "least_change_taken_as_resolved": "0.65 eV"}}, "failed": {"barrier for electrons": "an error in a change of 1.63 eV, against a bar of 0.50 and 1.60 for predicting no change"}}, "known_limit": "Against 12 measured cases on GaN and SiC, ten of this method's conduction edges were within about 0.8 eV, as often high as low. MgO's was about 3 eV too low, and that of an oxide of Al and Ti 1.5 eV too high. So a change in the barrier for electrons between insulators was no better than predicting none.", "caveats": ["By our own rule, a cell is partly crystallised if its cations' strongest Bragg peak is over half a perfect crystal's. Glassy ones have 0.15 to 0.4 of it, and some lie between.", "The hybrid's gaps of these glasses can miss those of real films by about 2 eV either way. Silica's is 9.9 eV against a measured 8.9 (Afanas'ev and Stesmans, 2000), and MgO's barriers on GaN are 2.3 eV for holes and 0.1 for electrons, against a measured 1.2 and 2.8 (Supardan and colleagues, 2019)."], "quench_ps": 14.1, "partly_crystallised": false, "density_g_cm3": 1.577, "optical_permittivity_zz": 1.941, "gap_ev": {"r2scan": 6.584, "hse06": 7.578, "dielectric_dependent_pbe0": 10.973, "dielectric_dependent_pbe0_with_vibrations": 10.587}, "cations": {"B": {"anions_around": 3.022, "median_bond_angstrom": 1.367}, "Si": {"anions_around": 4.0, "median_bond_angstrom": 1.619}}, "largest_force_left_ev_angstrom": 0.027, "structure_from_learned_potential": {"lattice_angstrom": [[12.629, 0.0, 0.0], [0.0, 12.629, 0.0], [0.0, 0.0, 12.629]], "sites_fractional": [["Si", 0.5666, 0.7325, 0.3606], ["O", 0.5263, 0.4558, 0.4319], ["O", 0.4799, 0.5781, 0.8396], ["B", 0.9787, 0.571, 0.5954], ["B", 0.5256, 0.9016, 0.602], ["B", 0.8835, 0.5468, 0.1497], ["O", 0.2782, 0.2262, 0.8295], ["O", 0.7918, 0.5031, 0.187], ["Si", 0.6373, 0.801, 0.1556], ["O", 0.2439, 0.0827, 0.715], ["O", 0.9961, 0.4869, 0.5287], ["B", 0.1548, 0.8197, 0.1784], ["O", 0.4681, 0.8125, 0.5838], ["O", 0.7553, 0.5777, 0.6701], ["Si", 0.9764, 0.2033, 0.2436], ["O", 0.4252, 0.2109, 0.2943], ["O", 0.599, 0.7161, 0.867], ["O", 0.9303, 0.8688, 0.0088], ["B", 0.4059, 0.7816, 0.5002], ["O", 0.491, 0.3603, 0.5876], ["O", 0.3293, 0.4512, 0.6918], ["O", 0.4627, 0.417, 0.1581], ["B", 0.3556, 0.3071, 0.8699], ["O", 0.0097, 0.2231, 0.9721], ["O", 0.4492, 0.7434, 0.4097], ["B", 0.9871, 0.4108, 0.2378], ["O", 0.0411, 0.5866, 0.6829], ["B", 0.237, 0.3356, 0.1141], ["O", 0.2985, 0.879, 0.9404], ["O", 0.5897, 0.4508, 0.9245], ["B", 0.6967, 0.938, 0.6895], ["O", 0.1777, 0.8158, 0.2839], ["B", 0.0334, 0.8529, 0.0388], ["B", 0.7981, 0.6972, 0.0703], ["Si", 0.4057, 0.3504, 0.6792], ["B", 0.6729, 0.5102, 0.6607], ["O", 0.8263, 0.1872, 0.9492], ["B", 0.5078, 0.0526, 0.4571], ["B", 0.7617, 0.2707, 0.943], ["O", 0.8794, 0.1232, 0.2655], ["B", 0.5548, 0.4269, 0.5308], ["B", 0.6495, 0.7408, 0.9581], ["B", 0.5085, 0.0184, 0.9161], ["O", 0.4445, 0.3098, 0.7918], ["B", 0.4224, 0.1816, 0.009], ["O", 0.0566, 0.4067, 0.3219], ["O", 0.0526, 0.8326, 0.1437], ["O", 0.0512, 0.166, 0.1461], ["B", 0.3816, 0.2204, 0.1953], ["O", 0.9764, 0.5036, 0.1837], ["O", 0.4603, 0.149, 0.4674], ["O", 0.0965, 0.3315, 0.4904], ["O", 0.7538, 0.014, 0.3505], ["B", 0.2327, 0.8687, 0.5205], ["O", 0.6092, 0.4853, 0.7426], ["B", 0.8843, 0.9597, 0.9734], ["B", 0.6642, 0.3751, 0.9302], ["B", 0.9316, 0.87, 0.4006], ["B", 0.4029, 0.2102, 0.397], ["B", 0.928, 0.1527, 0.9603], ["B", 0.2182, 0.8479, 0.0034], ["B", 0.0717, 0.232, 0.0602], ["O", 0.558, 0.7348, 0.2326], ["O", 0.6473, 0.4651, 0.2939], ["O", 0.4408, 0.0965, 0.944], ["B", 0.1129, 0.8328, 0.3681], ["O", 0.9356, 0.968, 0.3522], ["O", 0.4324, 0.1673, 0.1166], ["O", 0.6422, 0.9203, 0.2026], ["O", 0.7552, 0.7474, 0.1571], ["O", 0.6397, 0.8349, 0.3932], ["B", 0.7076, 0.991, 0.8837], ["O", 0.7513, 0.7054, 0.9727], ["O", 0.4745, 0.9199, 0.8863], ["O", 0.508, 0.9927, 0.5462], ["O", 0.2367, 0.8187, 0.1071], ["B", 0.1161, 0.5123, 0.7092], ["B", 0.7905, 0.8415, 0.5532], ["O", 0.1877, 0.5293, 0.7861], ["O", 0.7517, 0.7491, 0.5966], ["O", 0.2492, 0.9348, 0.6051], ["O", 0.1189, 0.4179, 0.6525], ["O", 0.2982, 0.7848, 0.5038], ["B", 0.3752, 0.4674, 0.1089], ["O", 0.6163, 0.5374, 0.1241], ["O", 0.3894, 0.2766, 0.9733], ["B", 0.2748, 0.4631, 0.7885], ["O", 0.3193, 0.2435, 0.6414], ["B", 0.6864, 0.5023, 0.2001], ["O", 0.777, 0.9622, 0.9616], ["O", 0.7396, 0.9741, 0.7811], ["B", 0.5135, 0.5073, 0.1177], ["O", 0.0434, 0.2198, 0.3527], ["O", 0.1495, 0.8861, 0.4561], ["O", 0.8556, 0.8387, 0.4682], ["B", 0.2771, 0.1818, 0.7372], ["O", 0.5943, 0.9046, 0.6847], ["B", 0.4942, 0.6831, 0.8605], ["O", 0.9019, 0.6421, 0.5721], ["O", 0.8837, 0.6319, 0.0835], ["B", 0.5973, 0.5151, 0.3735], ["O", 0.3014, 0.4083, 0.8748], ["O", 0.9326, 0.3207, 0.2091], ["B", 0.0661, 0.3198, 0.3871], ["O", 0.427, 0.5593, 0.0724], ["O", 0.9483, 0.0468, 0.9604], ["O", 0.2845, 0.2666, 0.1823], ["O", 0.5955, 0.7959, 0.0353], ["O", 0.5493, 0.0212, 0.3632], ["O", 0.6954, 0.3168, 0.0197], ["O", 0.7326, 0.3306, 0.8543], ["O", 0.01, 0.8011, 0.3724], ["O", 0.615, 0.0385, 0.911], ["B", 0.8562, 0.0347, 0.3234], ["B", 0.3948, 0.8495, 0.9023], ["O", 0.6512, 0.4636, 0.5652], ["B", 0.0706, 0.4126, 0.5561], ["B", 0.294, 0.2054, 0.5363], ["O", 0.7614, 0.9341, 0.6008], ["B", 0.5614, 0.5068, 0.8354], ["O", 0.3202, 0.2618, 0.4485], ["O", 0.1449, 0.3108, 0.0629], ["O", 0.4082, 0.7455, 0.8736], ["B", 0.2445, 0.0404, 0.6158], ["O", 0.6159, 0.6203, 0.396], ["O", 0.248, 0.1086, 0.5303], ["Si", 0.6479, 0.948, 0.3279], ["O", 0.1152, 0.8568, 0.9679], ["B", 0.8026, 0.6549, 0.6104], ["O", 0.2741, 0.4377, 0.1021]]}, "structure_after_r2scan": {"lattice_angstrom": [[12.659, -0.489, 0.294], [-0.489, 12.227, 0.405], [0.294, 0.405, 12.976]], "sites_fractional": [["Si", 0.5613, 0.7034, 0.3683], ["O", 0.5608, 0.3991, 0.4424], ["O", 0.4777, 0.5801, 0.8247], ["B", 0.0103, 0.5993, 0.631], ["B", 0.5174, 0.8893, 0.5962], ["B", 0.8829, 0.5789, 0.158], ["O", 0.2688, 0.1805, 0.8333], ["O", 0.7933, 0.5322, 0.2131], ["Si", 0.6309, 0.7928, 0.1612], ["O", 0.2325, 0.041, 0.7173], ["O", 0.0046, 0.5187, 0.5611], ["B", 0.1413, 0.8443, 0.1731], ["O", 0.4501, 0.8055, 0.5692], ["O", 0.784, 0.5421, 0.6721], ["Si", 0.965, 0.2343, 0.2592], ["O", 0.4079, 0.2183, 0.2959], ["O", 0.5921, 0.7168, 0.8818], ["O", 0.9241, 0.8861, 0.0056], ["B", 0.3949, 0.765, 0.4901], ["O", 0.5189, 0.3086, 0.6043], ["O", 0.3673, 0.4267, 0.6837], ["O", 0.4811, 0.4034, 0.1176], ["B", 0.3439, 0.2707, 0.8689], ["O", 0.992, 0.2601, 0.9922], ["O", 0.4427, 0.7067, 0.4176], ["B", 0.9825, 0.4512, 0.2498], ["O", 0.0957, 0.6121, 0.6913], ["B", 0.2455, 0.3411, 0.1027], ["O", 0.2925, 0.873, 0.929], ["O", 0.6044, 0.4671, 0.8966], ["B", 0.6777, 0.9193, 0.6911], ["O", 0.1626, 0.8361, 0.2755], ["B", 0.0255, 0.8756, 0.0366], ["B", 0.7945, 0.7157, 0.0654], ["Si", 0.4236, 0.3136, 0.6864], ["B", 0.6882, 0.4887, 0.6568], ["O", 0.8421, 0.2142, 0.8965], ["B", 0.5035, 0.0403, 0.4519], ["B", 0.7726, 0.2904, 0.8977], ["O", 0.8615, 0.1527, 0.2921], ["B", 0.5858, 0.3795, 0.5417], ["B", 0.6414, 0.7441, 0.9675], ["B", 0.5109, 0.0168, 0.9248], ["O", 0.4427, 0.2698, 0.8011], ["B", 0.4092, 0.165, 0.0227], ["O", 0.0411, 0.4503, 0.3362], ["O", 0.0412, 0.8591, 0.1404], ["O", 0.0306, 0.1921, 0.1619], ["B", 0.3699, 0.2214, 0.1984], ["O", 0.9769, 0.5472, 0.1915], ["O", 0.456, 0.1353, 0.4563], ["O", 0.081, 0.3613, 0.4959], ["O", 0.7353, 0.0111, 0.353], ["B", 0.2214, 0.8505, 0.5092], ["O", 0.5982, 0.503, 0.7144], ["B", 0.8797, 0.978, 0.9695], ["B", 0.6756, 0.3911, 0.896], ["B", 0.918, 0.8841, 0.4101], ["B", 0.3984, 0.2055, 0.3982], ["B", 0.9239, 0.183, 0.9554], ["B", 0.2098, 0.8633, 0.9981], ["B", 0.0596, 0.256, 0.072], ["O", 0.5612, 0.7059, 0.2428], ["O", 0.6253, 0.4642, 0.2796], ["O", 0.444, 0.0808, 0.9703], ["B", 0.0969, 0.8429, 0.3605], ["O", 0.9173, 0.9936, 0.3786], ["O", 0.418, 0.1609, 0.1282], ["O", 0.6294, 0.9123, 0.2078], ["O", 0.7524, 0.7593, 0.1519], ["O", 0.6312, 0.8153, 0.3948], ["B", 0.7007, 0.9938, 0.8759], ["O", 0.7459, 0.7224, 0.9735], ["O", 0.4775, 0.9166, 0.8914], ["O", 0.5241, 0.9911, 0.5453], ["O", 0.2244, 0.8425, 0.1021], ["B", 0.1641, 0.5306, 0.6988], ["B", 0.788, 0.828, 0.5703], ["O", 0.2421, 0.5324, 0.7655], ["O", 0.7605, 0.7279, 0.6231], ["O", 0.2343, 0.9027, 0.5991], ["O", 0.1511, 0.4422, 0.6374], ["O", 0.2899, 0.777, 0.4788], ["B", 0.4014, 0.4673, 0.0792], ["O", 0.6442, 0.533, 0.1065], ["O", 0.3627, 0.2491, 0.9758], ["B", 0.304, 0.4446, 0.7718], ["O", 0.3235, 0.2134, 0.6505], ["B", 0.6892, 0.5105, 0.1991], ["O", 0.7773, 0.9725, 0.9434], ["O", 0.7139, 0.9602, 0.7783], ["B", 0.5416, 0.5022, 0.091], ["O", 0.0346, 0.2539, 0.3598], ["O", 0.1363, 0.87, 0.4536], ["O", 0.8529, 0.8294, 0.484], ["B", 0.2705, 0.1417, 0.7425], ["O", 0.5756, 0.8771, 0.6816], ["B", 0.4883, 0.6801, 0.8667], ["O", 0.9326, 0.6691, 0.6395], ["O", 0.8797, 0.6542, 0.077], ["B", 0.6011, 0.4865, 0.3775], ["O", 0.2977, 0.375, 0.8559], ["O", 0.9313, 0.3558, 0.2206], ["B", 0.052, 0.3556, 0.397], ["O", 0.4638, 0.5658, 0.0507], ["O", 0.9416, 0.0752, 0.9704], ["O", 0.2804, 0.2731, 0.179], ["O", 0.5869, 0.7892, 0.0468], ["O", 0.5296, 0.997, 0.3612], ["O", 0.7269, 0.3442, 0.9791], ["O", 0.7207, 0.3376, 0.8142], ["O", 0.9901, 0.8269, 0.3589], ["O", 0.6173, 0.0485, 0.9105], ["B", 0.8385, 0.0519, 0.3419], ["B", 0.3909, 0.8427, 0.9044], ["O", 0.6789, 0.4261, 0.574], ["B", 0.0783, 0.442, 0.563], ["B", 0.2974, 0.1881, 0.547], ["O", 0.7493, 0.9192, 0.6068], ["B", 0.5622, 0.5188, 0.8115], ["O", 0.3286, 0.2561, 0.4631], ["O", 0.1497, 0.3231, 0.0606], ["O", 0.4015, 0.7358, 0.8833], ["B", 0.2336, 0.009, 0.6182], ["O", 0.6083, 0.5911, 0.4109], ["O", 0.2429, 0.0899, 0.5381], ["Si", 0.6331, 0.9349, 0.3291], ["O", 0.1093, 0.8795, 0.9659], ["B", 0.8255, 0.6458, 0.6428], ["O", 0.2978, 0.4432, 0.0758]]}, "run_times": ["r²SCAN and HSE06 on the channel's crystal in our DFT code (4 atoms): 11 s on 16 vCPUs (Intel Xeon).", "melt, quench and vibrations of the glass with PET-MAD, 6 runs (130 atoms): 2,673 to 3,858 s each on 4 vCPUs (AMD EPYC).", "r²SCAN relaxation of the glass in our DFT code, 6 runs (130 atoms): 301 to 851 s each on 16 vCPUs (AMD EPYC).", "levels of the glass in our DFT code, once with HSE06 and twice with dielectric-dependent PBE0, 6 runs (130 atoms): 257 to 444 s each on 16 vCPUs (AMD EPYC).", "melt and quench of the insulator on the channel with PET-MAD, 10 runs (312 atoms): 668 to 2,491 s each on 16 vCPUs (AMD EPYC, Intel Xeon).", "r²SCAN relaxation of the stack in our DFT code, 10 runs (402 atoms): 448 to 689 s each on 16 vCPUs (AMD EPYC, Intel Xeon)."]}